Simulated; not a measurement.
{"formula": "CaH2", "space_group": "Pnma", "property": "relaxed structure and ground state", "method": {"name": "optB86b-vdW", "program": "VASP 6.6.1", "in_general": "The crystal is relaxed with density functional theory in VASP, a plane-wave PAW code, using optB86b-vdW, a nonlocal van der Waals functional, with spin. DFT starts from a learned potential's guess (PET-MAD or PET-OMat) where that lies near the starting structure, and from the starting structure too where the guess goes far. A few collinear magnetic orders are tried wherever a moment survives, and the relaxation keeps the starting symmetry unless such an order lowers it. All this is at 0 K, for perfectly ordered crystals, without zero-point energy, spin–orbit coupling or a Hubbard U. VASP gives the energies, forces and stresses, and our own optimiser moves the atoms and the cell, with the stress corrected for the finite cutoff."}, "values": {"volume_Å3_per_atom": 11.6, "density_g_per_cm3": 2.01, "formation_energy_eV_per_atom": -0.666, "band_gap_eV": 3.08, "least_direct_gap_eV": 3.77, "magnetic_order": "none"}, "structure": {"cell": {"a": 5.844, "b": 3.539, "c": 6.731}, "sites": [["Ca", "4c", 0.2395, 0.25, 0.1109], ["H", "4c", 0.355, 0.25, 0.4277], ["H", "4c", 0.4739, 0.25, 0.8225]], "relaxed_in": "optB86b-vdW", "starting_structure": "a measured one from the Crystallography Open Database", "before_relaxation": {"space_group": "Pnma", "cell": {"a": 5.97, "b": 3.602, "c": 6.834}, "sites": [["Ca", "4c", 0.2396, 0.25, 0.1099], ["H", "4c", 0.362, 0.25, 0.428], ["H", "4c", 0.471, 0.25, 0.828]]}}, "measured": ["Measured at 150 K: a = 5.970 Å, b = 3.602 Å and c = 6.834 Å (Lang et al., Journal of the American Chemical Society, 2010; COD 4103660). The relaxed volume is 5.3% smaller. In the measured cell, the relaxed fractional coordinates put every atom within 0.05 Å of its measured place."], "notes_on_the_results": {"notes": ["Relaxed CaH₂: space group Pnma, 12 atoms in the primitive cell, 11.60 Å³ per atom, 2.01 g/cm³", "Neighbours: Ca has 9 H at 2.23 to 2.59 Å. H1 has 4 Ca (2 at 2.23, 1 at 2.24 and 1 at 2.26 Å). H2 has 5 Ca (1 at 2.38, 2 at 2.48 and 2 at 2.59 Å). The shortest Ca–Ca distance is 3.47 Å.", "Formation energy: −0.666 eV per atom, from fcc Ca (space group Fm-3m) and H₂ molecules.", "Magnetism: no moments survive from a start with parallel spins.", "Band gap (optB86b-vdW): 3.08 eV, indirect, from a point near k = (0.33, 0, 0) to a point near k = (0.43, 0.38, 0). The least direct gap is 3.77 eV, at a point near k = (0.19, 0, 0.31). Here k is in the reciprocal axes of the conventional cell."]}, "run_times": {"this_calculation": ["VASP, optB86b-vdW single point, 2 runs (12 atoms): 42 s (45 k-points, spin-polarised, light settings) and 57 s (144 k-points) on 16 vCPUs (AMD EPYC).", "The learned potential PET-OMat, finite-difference Hessian to precondition DFT's relaxation (12 atoms): 11 s on 4 vCPUs (AMD EPYC).", "VASP, optB86b-vdW relaxation (12 atoms, 45 k-points, 3 steps): 55 s on 16 vCPUs (AMD EPYC).", "VASP, optB86b-vdW single point with band energies (12 atoms, 60 k-points, bands at 140 k-points): 82 s on 16 vCPUs (AMD EPYC).", "Together these used 64 vCPU-minutes."]}}